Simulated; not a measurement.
{"formula": "Al4SiO8", "space_group": "C2/m", "property": "point defect", "of": {"defect": "Mg on Al's site", "site": ["Al", "4i", 0.2415, 0, 0.6399]}, "method": {"name": "r²SCAN supercell at one k-point, searched from several starting structures in PBEsol, corrected for its size, and set against HSE06's band edges", "program": "VASP 6.6.1, with our DFT code for the band edges and the permittivity, and pydefect 0.10.1 for the correction", "known_error": "Twenty-four acceptors' levels were 0.26 eV from measured ones on average, and mostly too deep, and localised holes were up to 0.8 eV too deep; formation energies were 0.5 eV off for Schottky and Frenkel pairs, nearly all in halides, and a like calculation of neutral oxygen vacancies was 0.8 eV off."}, "notes": ["Charges from +1 to −1 were calculated, in a supercell of 104 atoms whose images lie 10.7 Å apart. There, at one mean-value k-point, away from Γ, VASP relaxed nine defect structures with PBEsol, and then, with r²SCAN, the best at each charge that the defect held. A relaxation stops, often at its first step in the second functional, once it is predicted to gain under 4 meV more in the first or 8 meV in the second, and that gain is counted. One that runs out of steps may have up to 50 meV left. The size correction (after Kumagai and Oba) uses a static permittivity of 7.1 to 10.0 by axis. Of two sites it is on the one that is lowest at a charge of −1, by 0.18 eV in PBEsol. Its other charges were started only there, and on another site its levels may differ.", "The remaining notes are on the crystal's structure and ground state.", "The gap in r²SCAN is typically 20 to 30% too narrow, by our tests."], "caution": "Some of these results are doubtful; see the notes after them.", "structure": {"cell": {"a": 11.779, "b": 2.854, "c": 9.036, "beta": 125.56}, "sites": [["Al", "4i", 0.2415, 0, 0.6399], ["Al", "4i", 0.4611, 0, 0.2804], ["Si", "2a", 0, 0, 0], ["O", "4i", 0.1116, 0, 0.6974], ["O", "4i", 0.1577, 0, 0.2116], ["O", "4i", 0.3558, 0, 0.5391], ["O", "4i", 0.4427, 0, 0.0728]], "relaxed_in": "r²SCAN", "starting_structure": "a calculated one from the Open Quantum Materials Database"}, "values": {"host_band_gap_eV": 6.63, "stable_charges": [0, -1], "further_charges_may_be_stable": true, "transition_levels": [{"charges": "0/-1", "above_valence_band_eV": 1.64, "below_conduction_band_eV": 4.99, "kind": "hole localised at the defect"}], "formation_energy_with_fermi_level_at_valence_band_top_eV": {"0": 1.56, "-1": 3.2}, "formation_energy_with_fermi_level_in_mid_gap_eV": -0.12, "growth_for_these_energies": {"favours_the_defect": "most", "chemical_potentials_from_elements_at_0_K_eV": {"Mg": -5.14, "Al": -6.62}, "in_equilibrium_with": ["the phases into which the crystal would decompose, in its place", "O₂ gas at 1000 K and 1 bar", "solid Al₂O₃ from the Materials Project", "solid MgAl₂O₄ from the Materials Project"]}, "unpaired_electrons": {"0": 1, "-1": 0}, "capture_of_a_carrier": {"charge_before": 0, "captures": "electron", "zero_phonon_line_eV": 4.99, "relaxation_energy_eV": 1.35, "mean_phonon_energy_meV": 83, "huang_rhys_factor": 16.3, "classical_barrier_to_nonradiative_capture_eV": 2.44, "emission_peak_if_radiative_eV": 3.64, "emission_width_at_300_K_eV": 0.82}}, "ground_state": {"method": "r²SCAN", "program": "our DFT code", "energy_above_hull_meV_per_atom": 61, "magnetic_order": "none"}, "notes_on_the_results": {"notes": ["Aligned by the mean electrostatic potential, HSE06's valence-band top lies 0.94 eV below r²SCAN's, and its conduction-band bottom 0.15 eV above r²SCAN's, whose gap is 5.54 eV with the supercell's settings. Unless it is said below, a deep level stays put while those edges move, so its depth changes by that edge's shift.", "At the level (0/−1) the hole is localised on a single O (one with 1 Al, 1 Mg and 1 Si neighbours). Its energy is taken from the orbital that it empties, in the distorted cell with that orbital filled, since r²SCAN would spread it out, and moves with the valence-band top from r²SCAN to HSE06. It isn't known whether the defect can turn positive, since no starting structure put a second hole into the first one's distortion.", "At a charge of −1, it has 6 O at 1.94 to 2.13 Å, where Al had 6 O at 1.84 to 2.02 Å. At a charge of 0 the defect has the localised hole. 76% of its orbital is on one O. The O's bond to Si, of 1.68 Å, lengthens by 0.10 Å, its bond to Al, of 1.80 Å, lengthens by 0.11 Å, and its bond to Mg, of 1.95 Å, lengthens by 0.08 Å.", "These energies put the crystal 61 meV per atom above its competing phases of other formulas, so it is taken as level with them, which narrows the chemical potentials' range or fixes them.", "At a charge of 0 the defect can capture an electron from the conduction-band bottom, which frees 4.99 eV. The atoms then move, by 1.4 amu^½ Å in mass-weighted distance, and give 1.35 eV to phonons, so the emission peaks at 3.64 eV. Of that relaxation, 0.42 eV is the correction for the cell's size, mostly for the ions' polarisation beyond it. The motion and its forces are only those within the cell. By the forces that set off that motion, the phonons' mean energy is 83 meV, and so the Huang–Rhys factor is 16. That makes the band 0.79 eV wide at half its height in the cold, and 0.82 eV at 300 K. The two states' parabolas cross 2.4 eV up, which is the classical barrier to capture without light. Any error in HSE06's gap passes into these energies. Stiff modes rule the phonons' mean energy, so the Huang–Rhys factor is a lower bound. In our tests in GaN, this method's emission peaks were 0.15 to 0.9 eV too low.", "By this method a hole also traps itself in the perfect crystal, by 0.79 eV, so no more than the rest of its depth binds it to the defect.", "O₂ is taken as no richer than at 1000 K and 1 bar, and all else is at 0 K. With the Fermi level less than 3.43 eV below the conduction-band bottom its energy is below zero, so it would form until it had pushed the Fermi level back. No growth is in equilibrium with so unstable a crystal. Its own atoms' chemical potentials are on average 0.06 eV higher than those that are used, and one element's may be many times that, which would shift the formation energies, but not the levels.", "Only the nearest neighbours are listed, so longer bonds may be left out. HSE06 often makes so wide a gap too narrow, by a few tenths of an eV or, in the widest, by over 2 eV, so levels may lie further from one edge or both than is given, and one just inside the true gap may be missed. The edges' error also passes into the formation energies of charged states, and of those with a shallow or localised carrier."]}, "run_times": {"this_property": ["Our DFT code, r²SCAN single point (13 atoms, 80 k-points): 5 s on 4 vCPUs (Intel Xeon 6975P-C).", "Our DFT code, HSE06 single point with band energies (13 atoms, 48 k-points, bands at 1 k-point): 3.9 min on 16 vCPUs (AMD EPYC).", "Our DFT code, r²SCAN single point with band energies (13 atoms, 144 k-points, bands at 4 k-points): 7 s on 4 vCPUs (AMD EPYC).", "Our DFT code, r²SCAN DFPT Γ-point phonons, permittivity and Born charges with their ground state (13 atoms, 80 k-points, further k-points of its own for the field's response): 16 s on 16 vCPUs (AMD EPYC).", "pydefect, finite-size charge corrections, 15 runs: 2 to 3 s each on 4 vCPUs, summing to 35 s.", "Its runs, timed or not, include those on the perfect crystal, and any on an element, but not those behind its hull of competing phases."]}}